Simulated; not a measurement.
{"material": "amorphous Si₆₉H₂₁C₁₀ at 2.066 g/cm³", "family": "covalent amorphous films", "design": {"base": "Si", "second": "H", "second_percent": 21, "third": "C", "third_percent": 10, "fourth": null, "fourth_percent": 0, "packing": 91}, "nominal_atomic_percent": {"C": 10.0, "H": 21.0, "Si": 69.0}, "method": "One cell of this glass, which learned potentials quenched from the melt and DFT then relaxed. One cell's values scatter about the glass's. Springs hindered gas molecules from forming while it was hot, and where there is Si they also hinder any O from bonding to C or H. The density is an input. So fast a quench leaves far more dangling bonds than a real film has, and the composition may really crystallise or unmix. VASP then calculated the cells in r²SCAN+rVV10 at one k-point, without spin. A cell counts as relaxed if no force is over 0.15 eV/Å. A learned potential proposes how the ions follow a strain or a field, and directions in which it slides are pinned. That can leave one cell's modulus a fifth too high. The moduli are Voigt's averages, an upper bound. Neighbours are counted within 0.4 Å of the sum of their covalent radii but not across four-membered rings, and their means are over the atoms other than hydrogen. The mean bond length averages each kind of bond's median, and leaves out bonds to hydrogen. The formation energy is from the elements' crystals and molecules, whose runs had their own cutoff and k-meshes, with no correction. The electrons' responses are plain r²SCAN's. The spectrum is of independent electrons on a finer mesh, with the empty bands raised by HSE06's shift. The index is at 633 nm, from ε∞ in a finite field, with that spectrum's dispersion. A defect's absorption can pull a cell's index below √ε∞.", "check_against_measurements": {"summary": "Against measurements on deposited films, at their measured densities, this method's mean error, and its root-mean-square error in a change, were: Young's modulus 15% high and 31% (9 cases, and 4 with no value); index 31% high and 76% (10 cases, and 7 with no value); dielectric constant κ 4% low and 23% (13 cases, and 1 with no value). Over amorphous materials of all sorts, they were 1% high and 2% for 50 bond lengths, and 1% high and 13% for 53 coordination numbers. The index did no better than predicting no change. No formation energy or thermal conductivity was compared.", "properties": {"Young's modulus": {"bar": "missed, with an error in a change of 31%, against a bar of 22% and 143% for predicting no change", "least_change_taken_as_resolved": "37%"}, "dielectric constant κ": {"bar": "missed, with an error in a change of 23%, against a bar of 15% and 40% for predicting no change", "least_change_taken_as_resolved": "27%"}, "mean bond length": {"bar": "missed, with an error in a change of 2.7% among films, against a bar of 2% and 22% for predicting no change", "least_change_taken_as_resolved": "4%"}, "mean coordination number": {"bar": "missed, with an error in a change of 13% (15% among films), against a bar of 10% and 69% for predicting no change", "least_change_taken_as_resolved": "17%"}}, "failed": {"refractive index": "an error in a change of 76%, against a bar of 3.5% and 18% for predicting no change"}}, "caution": "Some of these results are doubtful; see the notes after them.", "atoms_in_the_cell": {"C": 11, "H": 24, "Si": 79}, "density_g_per_cm3": 2.066, "youngs_modulus_gpa": 96.046, "mean_coordination": 3.956, "mean_bond_length_angstrom": 2.29, "formation_energy_ev_per_atom": 0.213, "pressure_gpa": -1.44, "static_dielectric_constant": 11.653, "refractive_index": 3.902, "bulk_modulus_gpa": 55.44, "shear_modulus_gpa": 39.647, "electronic_dielectric_constant": 10.69, "hse06_gap_between_levels_at_gamma_ev": 1.467, "failures": [], "structure_from_the_learned_potential": {"cubic_cell_side_angstrom": 12.405, "positions_angstrom": {"C": [[0.097, 4.123, 10.359], [2.345, 7.761, 11.903], [2.993, 4.907, 11.202], [2.071, 1.866, 11.18], [2.973, 8.499, 10.636], [3.738, 9.291, 8.41], [3.596, 6.84, 8.645], [0.837, 10.522, 6.887], [2.253, 0.954, 0.002], [3.458, 8.065, 9.211], [2.151, 4.275, 8.196]], "H": [[9.343, 7.376, 2.78], [0.837, 9.446, 7.068], [2.718, 6.791, 3.209], [0.811, 10.989, 9.587], [3.857, 10.193, 5.244], [12.198, 8.519, 5.488], [12.26, 12.3, 11.504], [1.056, 6.116, 6.457], [1.265, 1.431, 10.577], [0.682, 8.669, 1.825], [6.13, 9.464, 6.278], [0.082, 8.889, 11.092], [7.898, 3.814, 5.875], [3.925, 9.028, 7.366], [2.85, 9.928, 8.431], [1.114, 3.764, 0.506], [2.318, 9.356, 10.441], [1.992, 12.333, 12.129], [0.233, 10.711, 5.998], [1.53, 1.223, 0.779], [3.878, 8.976, 11.043], [2.453, 8.524, 0.276], [0.444, 11.995, 1.435], [1.858, 10.833, 6.664]], "Si": [[6.438, 11.674, 4.149], [6.597, 4.346, 10.607], [10.448, 10.383, 0.906], [7.694, 7.992, 8.489], [1.519, 3.276, 5.053], [9.454, 8.782, 11.835], [2.675, 5.516, 2.418], [3.683, 1.907, 10.205], [5.132, 10.478, 8.952], [2.828, 0.97, 7.177], [3.896, 0.792, 0.96], [4.418, 10.51, 3.894], [2.135, 5.078, 6.498], [4.487, 4.075, 3.068], [4.364, 0.248, 8.766], [0.705, 11.632, 2.856], [3.265, 6.253, 0.158], [9.118, 8.567, 5.294], [0.449, 7.535, 11.618], [9.533, 0.026, 10.091], [5.784, 6.88, 5.127], [7.604, 9.562, 3.744], [5.543, 7.317, 1.041], [10.874, 12.366, 12.043], [0.434, 3.598, 8.546], [0.693, 4.459, 3.255], [1.534, 3.67, 11.494], [2.55, 5.565, 9.463], [8.868, 11.028, 2.485], [11.522, 5.647, 4.698], [4.906, 2.705, 5.011], [9.719, 5.694, 10.638], [6.978, 3.632, 0.416], [6.892, 10.005, 7.452], [11.554, 2.784, 2.498], [3.491, 2.995, 8.15], [4.475, 3.764, 11.333], [4.12, 6.267, 6.826], [10.507, 2.16, 0.479], [0.087, 11.421, 8.354], [7.226, 12.308, 10.356], [0.316, 6.005, 9.934], [10.251, 10.816, 8.518], [5.557, 8.45, 3.226], [10.101, 4.461, 3.292], [6.485, 1.04, 8.287], [8.322, 2.139, 1.542], [2.999, 1.422, 4.887], [9.755, 2.2, 9.161], [9.073, 10.638, 6.477], [10.834, 6.564, 8.728], [3.02, 12.216, 3.059], [7.779, 6.893, 6.456], [10.175, 2.661, 6.842], [6.522, 1.032, 5.805], [7.158, 5.694, 1.544], [8.646, 1.737, 5.277], [7.081, 8.292, 11.905], [5.828, 12.115, 12.395], [9.628, 12.138, 4.504], [6.486, 5.05, 3.67], [0.641, 1.25, 7.919], [12.041, 9.483, 2.525], [6.182, 10.276, 10.996], [7.173, 0.071, 1.899], [7.438, 6.527, 10.365], [7.574, 3.069, 8.901], [10.738, 3.551, 10.845], [11.684, 0.774, 3.929], [7.445, 4.566, 7.074], [12.19, 1.91, 5.888], [9.443, 6.194, 1.865], [4.832, 2.936, 1.101], [8.159, 3.302, 3.632], [9.794, 8.663, 9.373], [11.17, 4.814, 7.028], [5.129, 4.146, 6.907], [10.658, 6.899, 0.022], [11.278, 8.049, 4.422]]}}, "structure_relaxed_by_dft": {"cubic_cell_side_angstrom": 12.405, "positions_angstrom": {"C": [[0.096, 4.149, 10.368], [2.344, 7.778, 11.923], [2.999, 4.907, 11.209], [2.039, 1.879, 11.199], [2.955, 8.515, 10.637], [3.714, 9.317, 8.423], [3.61, 6.85, 8.648], [0.847, 10.524, 6.836], [2.239, 0.974, 0.029], [3.44, 8.081, 9.209], [2.146, 4.276, 8.186]], "H": [[9.404, 7.401, 2.758], [0.856, 9.444, 7.018], [2.7, 6.766, 3.25], [0.852, 10.993, 9.561], [3.834, 10.186, 5.257], [12.206, 8.505, 5.499], [12.312, 12.252, 11.475], [1.02, 6.115, 6.45], [1.207, 1.464, 10.607], [0.715, 8.642, 1.85], [6.111, 9.468, 6.276], [0.064, 8.948, 11.138], [7.871, 3.803, 5.819], [3.888, 9.064, 7.37], [2.824, 9.958, 8.461], [1.088, 3.817, 0.525], [2.274, 9.356, 10.439], [1.965, 12.348, 12.165], [0.222, 10.714, 5.957], [1.527, 1.256, 0.819], [3.858, 9.007, 11.038], [2.463, 8.545, 0.302], [0.411, 12.038, 1.445], [1.867, 10.84, 6.598]], "Si": [[6.424, 11.689, 4.163], [6.599, 4.325, 10.611], [10.466, 10.352, 0.891], [7.703, 7.967, 8.482], [1.522, 3.281, 5.065], [9.452, 8.74, 11.836], [2.685, 5.502, 2.437], [3.648, 1.916, 10.208], [5.121, 10.486, 8.957], [2.829, 0.985, 7.185], [3.902, 0.8, 0.956], [4.412, 10.502, 3.912], [2.12, 5.098, 6.496], [4.494, 4.075, 3.07], [4.342, 0.25, 8.785], [0.706, 11.622, 2.849], [3.255, 6.25, 0.17], [9.117, 8.52, 5.278], [0.436, 7.586, 11.644], [9.557, 0.005, 10.09], [5.765, 6.894, 5.123], [7.616, 9.562, 3.749], [5.553, 7.297, 1.024], [10.929, 12.336, 12.027], [0.43, 3.599, 8.562], [0.699, 4.44, 3.256], [1.524, 3.683, 11.515], [2.553, 5.573, 9.468], [8.879, 11.01, 2.468], [11.516, 5.626, 4.688], [4.882, 2.731, 5.042], [9.71, 5.674, 10.625], [7.012, 3.623, 0.426], [6.879, 9.977, 7.465], [11.551, 2.765, 2.502], [3.498, 3.003, 8.147], [4.475, 3.753, 11.333], [4.09, 6.291, 6.809], [10.546, 2.134, 0.469], [0.113, 11.408, 8.329], [7.244, 12.31, 10.349], [0.34, 6.052, 9.948], [10.273, 10.793, 8.515], [5.558, 8.449, 3.224], [10.08, 4.439, 3.299], [6.458, 1.057, 8.299], [8.36, 2.131, 1.538], [3.004, 1.408, 4.891], [9.765, 2.182, 9.161], [9.067, 10.598, 6.478], [10.855, 6.556, 8.74], [3.032, 12.203, 3.047], [7.765, 6.863, 6.445], [10.156, 2.675, 6.835], [6.526, 1.045, 5.824], [7.197, 5.697, 1.518], [8.65, 1.722, 5.274], [7.083, 8.291, 11.889], [5.825, 12.137, 12.392], [9.623, 12.111, 4.505], [6.483, 5.073, 3.632], [0.634, 1.254, 7.919], [12.055, 9.464, 2.516], [6.193, 10.287, 10.998], [7.198, 0.081, 1.906], [7.442, 6.508, 10.362], [7.59, 3.073, 8.886], [10.734, 3.551, 10.84], [11.696, 0.75, 3.949], [7.451, 4.536, 7.044], [12.183, 1.935, 5.898], [9.473, 6.195, 1.861], [4.86, 2.945, 1.101], [8.131, 3.296, 3.641], [9.808, 8.646, 9.366], [11.166, 4.814, 7.038], [5.123, 4.185, 6.911], [10.692, 6.854, 0.014], [11.283, 8.043, 4.424]]}}, "notes_on_the_results": {"known_limit": "A later test found that the cells of amorphous Si₆₉H₂₁C₁₀ at 2.066 g/cm³ (a packing of 91) have partly unmixed. On average, Si is 94% of the atoms in a cell's richer half and 49% in the other, where a random mix would give about 76% and 62%. The means over the cells may therefore depend on their size, and needn't be a uniform film's. "}, "run_times": ["melt and quenches on learned NEPs in LAMMPS, and an anneal on PET-MAD-S 1.6, 6 runs (113 to 116 atoms): 3,147 to 6,275 s each on 4 vCPUs (AMD EPYC, Intel Xeon).", "r²SCAN+rVV10 relaxation in VASP, 6 runs (113 to 116 atoms): 353 to 1,254 s each on 16 vCPUs (AMD EPYC, Intel Xeon).", "r²SCAN response to a field in VASP, 4 runs (114 to 116 atoms): 716 to 1,497 s each on 16 vCPUs (AMD EPYC, Intel Xeon).", "r²SCAN+rVV10 force constants in VASP, 4 runs (114 to 116 atoms): 520 to 851 s each on 16 vCPUs (AMD EPYC, Intel Xeon).", "r²SCAN+rVV10 elastic constants in VASP, 6 runs (113 to 116 atoms): 705 to 1,360 s each on 16 vCPUs (AMD EPYC, Intel Xeon).", "HSE06 levels in VASP, 4 runs (114 to 116 atoms): 106 to 129 s each on 16 vCPUs (AMD EPYC, Intel Xeon).", "r²SCAN optical spectrum in VASP, 4 runs (114 to 116 atoms): 469 to 653 s each on 16 vCPUs (AMD EPYC, Intel Xeon)."]}